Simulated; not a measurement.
{"formula": "LaCo2B2C", "space_group": "I4/mmm", "property": "Bader charges", "method": {"name": "r²SCAN, with Bader's analysis of the density", "program": "our DFT code", "known_error": "In our tests on over 100 crystals, our DFT code's and VASP's mean charges of an element differed by 0.01 e in the median, and by about 0.3 e at most, in perchlorates, where our DFT code's match a calculation with all the electrons."}, "notes": ["A Bader charge is not an oxidation state: in a salt it's usually smaller, and in an alloy it also counts how the atoms share the space.", "Our own script averages the atoms' charges, and gives any maximum of the density on a bond between two like atoms of a non-metal or metalloid to those atoms.", "Electrons between the atoms, as in an electride, count as an atom's unless the density has a maximum there.", "The remaining notes are on the crystal's structure and ground state.", "r²SCAN puts the magnetic metals Cr, Fe and Co too low in energy beside many of their compounds, so one that has been made can seem unstable, most of all where that element is among its competing phases.", "r²SCAN can give a metal moments that are too large, or that the real one lacks, and can choose the wrong order."], "structure": {"cell": {"a": 3.698, "c": 10.302}, "sites": [["La", "2a", 0, 0, 0], ["Co", "4d", 0, 0.5, 0.25], ["B", "4e", 0, 0, 0.354], ["C", "2b", 0, 0, 0.5]], "relaxed_in": "r²SCAN", "starting_structure": "a calculated one from the Alexandria database"}, "values": {"mean_charges_e": {"La": 1.65, "Co": 0.02, "B": 0.32, "C": -2.34}, "mean_basin_volumes_Å3": {"La": 18.1, "Co": 12.2, "B": 7.2, "C": 13.5}}, "ground_state": {"method": "r²SCAN", "program": "our DFT code", "energy_above_hull_meV_per_atom": 111, "magnetic_order": "antiferromagnetic"}, "run_times": {"this_property": ["Our DFT code, r²SCAN single point with Bader charges (12 atoms, 600 k-points, spin-polarised): 30 s on 16 vCPUs (Intel Xeon)."]}}